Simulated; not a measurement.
{"formula": "Ti3NbRh4", "space_group": "Pmma", "property": "relaxed structure and formation energy", "method": {"name": "r²SCAN", "program": "dft", "known_error": "On alloys and other crystals with few anions or none in our tests, it missed measured formation enthalpies by 0.05 eV per atom and volumes by 1.5% on average. Its competing phases and elements may have used any of our builds. Put on one zero, their energies agreed within 0.13 meV per atom in nine of ten, but about one magnetic run in fifty ended in another state."}, "notes": ["A learned potential took the relaxation's first steps, and DFT finished it. No distortion of lower symmetry was looked for, except any that an order of spins or orbitals brings, so the crystal may be unstable against one.", "The hull is built from a list of measured and predicted phases of these elements, in the same method. Most of those were relaxed by a learned potential and then loosely by DFT, which in a few left the potential's cell as it was.", "In our tests the cohesive energies of 22 transition metals missed by 0.4 eV per atom on average, and a compound carries its elements' errors in proportion.", "The states at the Fermi level are averaged over about 0.1 eV.", "A label such as Ti1 counts that element's sites, in the structure's order.", "The formation energy is relative to ω-Ti (lower in r²SCAN than its usual form), bcc Nb and fcc Rh.", "Our list of phases has no other structure of this formula, so none was compared."], "values": {"formation_energy_eV_per_atom": -0.678, "energy_above_hull_meV_per_atom": 78, "cohesive_energy_eV_per_atom": 5.96, "band_gap_eV": 0.0, "states_at_fermi_level_per_eV_per_atom": 0.89, "unenhanced_sommerfeld_coefficient_mJ_per_K2_per_mol_of_atoms": 2.1, "density_g_per_cm3": 8.93, "volume_Å3_per_atom": 15.06, "magnetic_order": "none", "dimensions_of_bonding": 3, "is_polar": false, "nearest_neighbours_Å": {"Ti–Rh": 2.65, "Nb–Rh": 2.7}, "neighbours": {"Ti1": "8 Rh (4 at 2.68 and 4 at 2.75 Å), 2 Nb at 2.89 Å and 2 Ti at 2.99 Å [cuboctahedron]", "Ti2": "8 Rh (2 at 2.65, 4 at 2.67 and 2 at 2.84 Å) and 4 Ti (2 at 2.89 and 2 at 2.99 Å) [anticuboctahedron]", "Ti3": "8 Rh (2 at 2.65, 4 at 2.68 and 2 at 2.88 Å), 2 Ti at 2.89 Å and 2 Nb at 3.01 Å", "Nb": "8 Rh (4 at 2.70 and 4 at 2.76 Å) and 4 Ti (2 at 2.89 and 2 at 3.01 Å)", "Rh1": "6 Ti (2 at 2.67, 2 at 2.68 and 2 at 2.75 Å), 2 Nb at 2.76 Å and 4 Rh (1 at 2.87 and 3 at 2.92 Å) [cuboctahedron]", "Rh2": "6 Ti at 2.65 to 2.88 Å, 2 Nb at 2.70 Å and 4 Rh (1 at 2.85, 2 at 2.92 and 1 at 2.94 Å) [anticuboctahedron]"}, "lowest_mixture_of_other_formulas": [{"formula": "Ti5NbRh6", "space_group": "Immm", "share_of_atoms": 0.5, "formation_energy_eV_per_atom": -0.788, "structure_is_from": "Alexandria"}, {"formula": "Ti3Rh4", "space_group": "P-1", "share_of_atoms": 0.389, "formation_energy_eV_per_atom": -0.841, "structure_is_from": "our own calculations"}, {"formula": "Nb3Rh", "space_group": "Pm-3n", "share_of_atoms": 0.111, "formation_energy_eV_per_atom": -0.315, "structure_is_from": "the Materials Project"}], "energy_above_that_mixture_meV_per_atom": 78}, "structure": {"cell": {"a": 8.884, "b": 5.788, "c": 4.686}, "sites": [["Ti", "2a", 0, 0, 0], ["Ti", "2e", 0.25, 0, 0.4275], ["Ti", "2f", 0.25, 0.5, 0.4341], ["Nb", "2b", 0, 0.5, 0], ["Rh", "4h", 0, 0.248, 0.5], ["Rh", "4k", 0.25, 0.2464, 0.9045]], "relaxed_in": "r²SCAN", "before_relaxation": {"source": "a calculated one from the Alexandria database", "space_group": "Pmma", "cell": {"a": 8.967, "b": 5.813, "c": 4.705}, "sites": [["Ti", "2a", 0, 0, 0], ["Ti", "2e", 0.25, 0, 0.4232], ["Ti", "2f", 0.25, 0.5, 0.4295], ["Nb", "2b", 0, 0.5, 0], ["Rh", "4h", 0, 0.2474, 0.5], ["Rh", "4k", 0.25, 0.2459, 0.9056]]}}, "notes_on_the_results": {"notes": ["No lower state came from starting with parallel or opposed spins."]}, "run_times": {"relaxation_and_ground_state": ["The learned potential PET-MAD, first guess at the structure, which DFT may not use (16 atoms): 16 s on 4 vCPUs (AMD EPYC).", "r²SCAN single point, 17 runs (16 atoms): from 22 s (144 k-points, light settings) to 95 s (120 k-points, spin-polarised, light settings) on 4 vCPUs (Intel Xeon), summing to 14 min.", "r²SCAN single point, 4 runs: from 12 s (16 atoms, 378 k-points) to 43 s (16 atoms, 120 k-points, spin-polarised, light settings) on 16 vCPUs, summing to 2.2 min.", "r²SCAN relaxation, 2 runs (16 atoms): 26 s (378 k-points, 5 steps) and 29 s (180 k-points, 6 steps) on 16 vCPUs.", "r²SCAN single point with band energies (16 atoms, 180 k-points, bands at 170 k-points): 23 s on 16 vCPUs (Intel Xeon).", "Together these used 1.9 vCPU-hours."]}}